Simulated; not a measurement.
{"formula": "SnGeTe2", "space_group": "R-3m", "property": "surface energy and band edges", "of": {"face": "(1 0 -1 4)", "termination": "SnGeTe2, with SnGeTe2 at 3.07 Å beneath it as cut"}, "method": {"name": "r²SCAN+rVV10 on a slab, with HSE06 for the band edges that are marked so", "program": "dft", "known_error": "In our tests on ten faces, ionisation energies were on average 0.4 eV off in HSE06 and 0.8 in r²SCAN, and up to 1.1 and 1.7 too low (MgO), and seven faces' affinities 0.3 and 0.4 eV off on average, and up to 0.9 and 1.2; the surface energy is untested."}, "notes": ["The cut breaks 5.3 Ge–Te (3.00 Å) and 5.3 Sn–Te (3.14 Å) bonds per nm², for the two new faces together.", "The slab is bare and stoichiometric. A learned potential (PET-OMat) chose its cut and starting positions, from which r²SCAN+rVV10 relaxed it, with its middle held. A reconstruction may have been missed.", "The remaining notes are on the crystal's structure and ground state.", "With spin–orbit coupling a gap in r²SCAN+rVV10 is usually too narrow, so it needn't be nearer the real one than the gap without."], "caution": "Some of these results are doubtful; see the notes after them.", "structure": {"cell": {"a": 4.337, "c": 21.304}, "sites": [["Sn", "3a", 0, 0, 0], ["Ge", "3b", 0, 0, 0.5], ["Te", "6c", 0, 0, 0.2443]], "relaxed_in": "r²SCAN+rVV10", "starting_structure": "a calculated one from the Alexandria database", "slab": {"atoms": 28, "thickness_A": 21.5, "surface_cell": {"a": 4.34, "b": 8.69, "gamma": 90.0}}}, "values": {"surface_energy_J_per_m2": 0.34, "ionisation_energy_eV": 4.05, "electron_affinity_eV": 3.87, "ionisation_energy_hse06_eV": 4.14, "electron_affinity_hse06_eV": 3.7, "gap_at_face_eV": 0.18, "tensile_surface_stress_averaged_over_directions_N_per_m": -0.6, "outer_atoms_move_out_from_slab_middle_A": {"Te": 0.03, "Ge": -0.19, "Sn": -0.08}}, "ground_state": {"method": "r²SCAN+rVV10", "program": "dft", "energy_above_hull_meV_per_atom": 36, "magnetic_order": "none"}, "notes_on_the_results": {"notes": ["Relaxed in a learned potential, the crystal itself gains a little by distorting, which may have lowered this surface energy by up to 0.02 J/m².", "The values leave out spin–orbit coupling, which takes the crystal's gap from 0.18 to 0.00 eV, and can move both band edges. If it inverts the bands, the real face may have states that cross the gap.", "The remaining notes are on the crystal's structure and ground state.", "In r²SCAN+rVV10, a gap as narrow as this crystal's is often half the real one, or less."]}, "run_times": {"this_property": ["The learned potential PET-OMat, first guess at the structure, which DFT may not use (4 atoms): 9 s on 4 vCPUs (Intel Xeon).", "The learned potential PET-OMat, screening and relaxations of candidate slabs, 3 runs (at most 128 atoms): from 21 s (1 face) to 1.9 min (13 faces) on 16 vCPUs, summing to 2.6 min.", "r²SCAN+rVV10 relaxation in a fixed cell, 10 runs (cell with vacuum): from 19 s (16 atoms, 18 k-points, 5 steps) to 70 s (48 atoms, 9 k-points, 7 steps) on 16 vCPUs (AMD EPYC), summing to 5.8 min.", "r²SCAN+rVV10 single point, 12 runs (cell with vacuum): from 11 s (16 atoms, 28 k-points) to 49 s (48 atoms, 16 k-points) on 16 vCPUs (AMD EPYC), summing to 4.7 min.", "r²SCAN+rVV10 single point, 6 runs: from 15 s (4 atoms, 308 k-points) to 29 s (20 atoms, 8 k-points, cell with vacuum) on 4 vCPUs (AMD EPYC), summing to 2.2 min.", "r²SCAN+rVV10 single point with band energies, 5 runs (cell with vacuum): from 36 s (28 atoms, 28 k-points, bands at 26 k-points) to 1.9 min (48 atoms, 16 k-points, bands at 20 k-points) on 16 vCPUs (AMD EPYC), summing to 5.3 min.", "r²SCAN+rVV10 single point with band energies, 2 runs (4 atoms, bands at 1 k-point): 7 s (108 k-points) and 9 s (196 k-points) on 4 vCPUs (AMD EPYC).", "HSE06 single point with band energies, 4 runs (4 atoms, 108 k-points): from 9 s to 16 s (both of those: bands at 3 k-points) on 16 vCPUs (AMD EPYC), summing to 48 s.", "HSE06 single point, 5 runs (cell with vacuum): from 4.3 min (16 atoms, 12 k-points) to 78 min (32 atoms, 6 k-points) on 16 vCPUs (AMD EPYC), summing to 2.8 h.", "Together these used 51 vCPU-hours.", "These runs were for 5 cuts of its faces together."]}}